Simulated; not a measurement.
{"formula": "Y5As4Se", "space_group": "Immm", "property": "electric field gradients and quadrupole couplings", "method": {"name": "r²SCAN", "program": "dft", "known_error": "In our tests on 74 crystals, 83 quadrupole couplings of various elements lay typically 10% from the measured ones, and within 25% four times in five, though small ones can be far off."}, "notes": ["The gradients are for atoms at rest. Vzz is the tensor's principal value of largest size. A coupling is the size of eQVzz/h, for the isotope's tabulated quadrupole moment Q (Stone, IAEA, INDC(NDS)-0833, 2021). A site's number counts its element's sites in the structure's order."], "caution": "Some of these results are doubtful; see the notes after them.", "structure": {"cell": {"a": 4.111, "b": 5.802, "c": 20.568}, "sites": [["Y", "2a", 0, 0, 0], ["Y", "4i", 0, 0, 0.1997], ["Y", "4i", 0, 0, 0.3952], ["As", "4j", 0.5, 0, 0.0988], ["As", "4j", 0.5, 0, 0.2998], ["Se", "2d", 0.5, 0, 0.5]], "relaxed_in": "r²SCAN", "starting_structure": "a calculated one from the Alexandria database"}, "values": {"sites": {"Y1": {"Vzz_1e21_V_per_m2": 5.64, "asymmetry": 0.01}, "Y2": {"Vzz_1e21_V_per_m2": -0.48, "asymmetry": 0.11}, "Y3": {"Vzz_1e21_V_per_m2": -2.69, "asymmetry": 0.31}, "As1": {"Vzz_1e21_V_per_m2": 0.45, "asymmetry": 0.61, "Vzz_axis": "along b (towards a neighbouring Y)", "isotope": "75As", "quadrupole_coupling_size_MHz": 3.39, "highest_NQR_line_MHz": 1.8}, "As2": {"Vzz_1e21_V_per_m2": 0.84, "asymmetry": 0.88, "Vzz_axis": "along b (towards a neighbouring Y)", "isotope": "75As", "quadrupole_coupling_size_MHz": 6.31, "highest_NQR_line_MHz": 3.54}, "Se": {"Vzz_1e21_V_per_m2": -2.0, "asymmetry": 0.58}}}, "ground_state": {"method": "r²SCAN", "program": "dft", "energy_above_hull_meV_per_atom": 3, "magnetic_order": "none"}, "notes_on_the_results": {"notes": ["At As1, a coarser mesh of k-points changes the gradient by 6%.", "By Löwdin's projections, As1's p orbital along the axis of Vzz holds 1.37 electrons, and the two across it 1.37 each on average; As2's p orbital along the axis of Vzz holds 1.36 electrons, and the two across it 1.36 each on average. These counts move charge from anions to cations, so they compare only between sites with like neighbours, and to about 0.03 electron. In our tests an imbalance of under 0.2 electron followed the gradient poorly.", "At Y1, Y2, Y3 and Se, a coarser mesh of k-points may change the gradient by up to a quarter, or by 0.04 × 10²¹ V/m² where it is small.", "Where the asymmetry is near 1, Vzz's sign and axis say little."]}, "run_times": {"this_property": ["r²SCAN single point with electric field gradients, 2 runs (10 atoms): 15 s (768 k-points) and 25 s (1,620 k-points) on 16 vCPUs (AMD EPYC).", "r²SCAN single point (10 atoms, 392 k-points): 41 s on 4 vCPUs (AMD EPYC).", "Together these used 13 vCPU-minutes."]}}